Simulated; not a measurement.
{"formula": "La2RhPd3P4", "space_group": "P-4m2", "property": "electric field gradients and quadrupole couplings", "method": {"name": "r²SCAN", "program": "dft", "known_error": "In our tests on 74 crystals, 83 quadrupole couplings of various elements lay typically 10% from the measured ones, and within 25% four times in five, though small ones can be far off."}, "notes": ["The gradients are for atoms at rest. Vzz is the tensor's principal value of largest size. A coupling is the size of eQVzz/h, for the isotope's tabulated quadrupole moment Q (Stone, IAEA, INDC(NDS)-0833, 2021). A site's number counts its element's sites in the structure's order."], "caution": "Some of these results are doubtful; see the notes after them.", "structure": {"cell": {"a": 4.302, "c": 9.606}, "sites": [["La", "2g", 0, 0.5, 0.2545], ["Rh", "1a", 0, 0, 0], ["Pd", "1b", 0.5, 0.5, 0], ["Pd", "2g", 0, 0.5, 0.6158], ["P", "1c", 0.5, 0.5, 0.5], ["P", "1d", 0, 0, 0.5], ["P", "2g", 0, 0.5, 0.8709]], "relaxed_in": "r²SCAN", "starting_structure": "a calculated one from the Alexandria database"}, "values": {"sites": {"La": {"Vzz_1e21_V_per_m2": -1.99, "asymmetry": 0.69, "Vzz_axis": "along c (towards a neighbouring Pd)", "isotope": "139La", "quadrupole_coupling_size_MHz": 9.91, "highest_NQR_line_MHz": 2.02}, "Rh": {"Vzz_1e21_V_per_m2": -2.67, "asymmetry": 0.0}, "Pd1": {"Vzz_1e21_V_per_m2": null}, "Pd2": {"Vzz_1e21_V_per_m2": null}, "P1": {"Vzz_1e21_V_per_m2": -4.46, "asymmetry": 0.0}, "P2": {"Vzz_1e21_V_per_m2": -4.85, "asymmetry": 0.0}, "P3": {"Vzz_1e21_V_per_m2": -1.02, "asymmetry": 0.68}}}, "ground_state": {"method": "r²SCAN", "program": "dft", "energy_above_hull_meV_per_atom": 96, "magnetic_order": "none"}, "notes_on_the_results": {"notes": ["In 10²¹ V/m², Vzz comes out as +1.58 (asymmetry 0.00) at Pd1 and +1.14 (asymmetry 0.51) at Pd2. That isn't given as a value, since it's what is left of large parts that cancel, on which our codes have disagreed.", "At Rh, P1, P2 and P3, a coarser mesh of k-points may change the gradient by up to a quarter, or by 0.04 × 10²¹ V/m² where it is small."]}, "run_times": {"this_property": ["r²SCAN single point with electric field gradients (10 atoms, 2,250 k-points): 24 s on 16 vCPUs (AMD EPYC).", "r²SCAN single point with electric field gradients (10 atoms, 1,024 k-points): 41 s on 4 vCPUs (AMD EPYC).", "Together these used 9.1 vCPU-minutes."]}}